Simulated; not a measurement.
{"formula": "BaGaSiH", "space_group": "P3m1", "property": "band gap", "method": {"name": "HSE06, without phonons or spin–orbit coupling, but for the values that name the coupling", "program": "dft", "known_error": "In our tests on 150 semiconductors to which it gave 1 to 4 eV, HSE06 missed the measured gap by 0.3 eV on average, and was up to about 1 eV too narrow in ionic ones."}, "notes": ["HSE06's band edges were sought on its k-mesh, at points where the ground state's bands lie at or near their edges, and where its own levels pointed to a narrower gap. So a place that symmetry doesn't fix is usually taken from those bands, and is only rough.", "Coordinates of k are in the reciprocal axes of the conventional cell."], "structure": {"cell": {"a": 4.272, "c": 5.256}, "sites": [["Ba", "1a", 0, 0, 0], ["Ga", "1b", "1/3", "2/3", 0.4581], ["Si", "1c", "2/3", "1/3", 0.5433], ["H", "1b", "1/3", "2/3", 0.1291]], "relaxed_in": "r²SCAN", "starting_structure": "a calculated one from the Materials Project"}, "values": {"band_gap_eV": 1.0, "gap_type": "indirect", "valence_top_at": "near k = (0.02, 0.01, 0.5)", "conduction_bottom_at": "M", "least_direct_gap_eV": 1.54, "least_direct_gap_at": "M", "band_gap_with_spin_orbit_eV": 0.99}, "ground_state": {"method": "r²SCAN", "program": "dft", "energy_above_hull_meV_per_atom": 0, "band_gap_eV": 0.77, "magnetic_order": "none"}, "notes_on_the_results": {"notes": ["The gap with spin–orbit coupling is HSE06's, less the 0.01 eV that the coupling takes from the gap in r²SCAN on this structure."]}, "run_times": {"this_property": ["HSE06 single point with band energies (4 atoms, 240 k-points, bands at 4 k-points): 11 s on 16 vCPUs (AMD EPYC).", "r²SCAN+SOC single point with band energies (4 atoms, 240 k-points, with a search for the band edges over many further k-points): 9 s on 16 vCPUs (Intel Xeon).", "Together these used 5.3 vCPU-minutes.", "Of these, the runs added for a study of the band edges with spin–orbit coupling (methods run: r²SCAN+SOC) used 2.4 vCPU-minutes.", "A calculation may also rest on runs that weren't added for it."]}}